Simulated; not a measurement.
{"formula": "KNaPb2F6", "space_group": "P2_1/c", "property": "relaxed structure and formation energy", "method": {"name": "r²SCAN", "program": "dft", "known_error": "On oxides and halides in our tests, it missed measured formation enthalpies by 0.07 eV per atom and volumes by 1% on average. Its competing phases and elements may have used any of our builds. Put on one zero, their energies agreed within 0.13 meV per atom in nine of ten, but about one magnetic run in fifty ended in another state."}, "notes": ["A learned potential took the relaxation's first steps, and DFT finished it. No distortion of lower symmetry was looked for, except any that an order of spins or orbitals brings, so the crystal may be unstable against one.", "The values with spin–orbit coupling rest on a further run, with no atom moved. All the others leave it out. In our tests on four compounds of Pb, formation energies lay 0.12 eV per atom below measured enthalpies on average without the coupling, and 0.03 below with it.", "The hull is built from a list of measured and predicted phases of these elements, in the same method. Most of those were relaxed by a learned potential and then loosely by DFT, which in a few left the potential's cell as it was.", "Without spin–orbit coupling, which lowers free atoms of Tl, Pb, Bi and Po, the cohesive energy is too high.", "A label such as F1 counts that element's sites, in the structure's order.", "The formation energy is relative to bcc K, bcc Na, fcc Pb and F₂ molecules.", "Our list of phases has no other structure of this formula, so none was compared.", "Without spin–orbit coupling, the gap in r²SCAN of a halide of Tl or Pb is typically about 10% too narrow.", "With spin–orbit coupling a gap in r²SCAN is usually too narrow, so it needn't be nearer the real one than the gap without."], "values": {"formation_energy_eV_per_atom": -2.685, "energy_above_hull_meV_per_atom": 29, "cohesive_energy_eV_per_atom": 3.97, "band_gap_eV": 4.18, "gap_is_direct": true, "least_direct_gap_eV": 4.18, "density_g_per_cm3": 5.65, "volume_Å3_per_atom": 17.36, "magnetic_order": "none", "formation_energy_with_spin_orbit_eV_per_atom": -2.614, "band_gap_with_spin_orbit_eV": 3.9, "least_direct_gap_with_spin_orbit_eV": 3.9, "dimensions_of_bonding": 3, "is_polar": false, "nearest_neighbours_Å": {"Na–F": 2.27, "Pb–F": 2.38, "K–F": 2.58}, "neighbours": {"K": "6 F (2 at 2.58, 2 at 2.64 and 2 at 2.67 Å)", "Na": "6 F (2 at 2.27, 2 at 2.29 and 2 at 2.35 Å) [NaF₆ octahedron, angles 79 to 101°]", "Pb": "6 F at 2.38 to 2.62 Å", "F1": "1 Na at 2.29 Å, 2 Pb at 2.38 and 2.39 Å and 1 K at 2.58 Å", "F2": "1 Na at 2.35 Å, 2 Pb at 2.40 and 2.62 Å and 1 K at 2.67 Å", "F3": "1 Na at 2.27 Å, 2 Pb at 2.42 and 2.49 Å and 1 K at 2.64 Å"}, "shortest_distances_of_other_pairs_Å": {"Na–Pb": 3.57, "K–Pb": 3.58, "Pb–Pb": 3.93}, "lowest_mixture_of_other_formulas": [{"formula": "KPbF3", "space_group": "R-3", "share_of_atoms": 0.5, "formation_energy_eV_per_atom": -2.714, "structure_is_from": "our own calculations"}, {"formula": "PbF2", "space_group": "Fm-3m", "share_of_atoms": 0.3, "formation_energy_eV_per_atom": -2.557, "structure_is_from": "the Materials Project"}, {"formula": "NaF", "space_group": "Fm-3m", "share_of_atoms": 0.2, "formation_energy_eV_per_atom": -2.951, "structure_is_from": "the Materials Project"}], "energy_above_that_mixture_meV_per_atom": 29}, "structure": {"cell": {"a": 6.038, "b": 6.722, "c": 10.419, "beta": 124.82}, "sites": [["K", "2a", 0, 0, 0], ["Na", "2d", 0.5, 0, 0.5], ["Pb", "4e", 0.2164, 0.0514, 0.7259], ["F", "4e", 0.138, 0.1434, 0.4815], ["F", "4e", 0.1774, 0.7452, 0.375], ["F", "4e", 0.4264, 0.1136, 0.2732]], "relaxed_in": "r²SCAN", "before_relaxation": {"source": "a calculated one from the Alexandria database", "space_group": "P2_1/c", "cell": {"a": 6.143, "b": 6.742, "c": 10.753, "beta": 124.15}, "sites": [["K", "2a", 0, 0, 0], ["Na", "2d", 0.5, 0, 0.5], ["Pb", "4e", 0.2114, 0.0491, 0.7208], ["F", "4e", 0.1387, 0.145, 0.4793], ["F", "4e", 0.1794, 0.7335, 0.3718], ["F", "4e", 0.4308, 0.1132, 0.274]]}}, "notes_on_the_results": {"notes": ["Through its 6 F, Na shares edges with 4 Pb, and corners with 4 Pb. Through its 6 F, Pb shares edges with 2 Na and 1 Pb, and corners with 2 Na and 4 Pb (Pb–F–Pb 125 to 140°). That count leaves out K.", "No moments survive from a start with parallel spins.", "The band gap is direct, at Γ."]}, "run_times": {"relaxation_and_ground_state": ["The learned potential PET-MAD, first guess at the structure, which DFT may not use (20 atoms): 17 s on 4 vCPUs (AMD EPYC).", "r²SCAN single point, 2 runs (20 atoms): 19 s (24 k-points) and 43 s (36 k-points, spin-polarised) on 4 vCPUs (Intel Xeon).", "r²SCAN single point (20 atoms, 120 k-points): 11 s on 16 vCPUs (Intel Xeon).", "r²SCAN relaxation (20 atoms, 36 k-points, 7 steps): 16 s on 16 vCPUs (Intel Xeon).", "r²SCAN single point with band energies (20 atoms, 36 k-points, bands at 76 k-points): 9 s on 16 vCPUs (AMD EPYC).", "r²SCAN single point with band energies (20 atoms, 36 k-points, bands at 5 k-points): 25 s on 4 vCPUs (Intel Xeon).", "r²SCAN+SOC single point with band energies, 2 runs (20 atoms, 24 k-points): 12 s (with a search for the band edges over many further k-points) and 21 s (bands at 13 k-points) on 16 vCPUs (Intel Xeon).", "Together these used 25 vCPU-minutes."]}}